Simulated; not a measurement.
{"formula": "Mn4GeSe8", "space_group": "R-3m", "property": "orbital make-up of the electronic states", "method": {"name": "r²SCAN, with Löwdin's projections of the states", "program": "our DFT code", "known_error": "In our tests on 61 crystals, our DFT code and VASP agreed within 0.05 eV on a centre and 1 point on a share nine times in ten, but another choice of orbitals often changes a share by 10 to 60% of itself, and typically moves a centre by 0.1 eV, or by 0.3 for an early metal's d and 0.7 for a metal's p."}, "notes": ["Our DFT code projects the states on free atoms' orbitals, made orthogonal by Löwdin's method, and our own script averages over energy, so counts and shares are approximate.", "A shell's centre is the mean energy of the middle 80% of its filled states, over all its element's atoms, and its marks are the means around their 10% and 90% points. Its count includes its share of the bonds, so a formally empty shell has one too.", "Energies are from the Fermi level, and states are counted down to −12 eV, or −17 for Ge 4s, Ge 4p and Se 4p. A shell may have gaps between its marks, so its centre is a mean and needn't be a level. Weight in a distant band can pull a mark far out, and the centre too.", "Densities of states are of both spins, and are converged to about 5%, except beside narrow peaks and in dips. Those at the Fermi level are averaged over about 0.1 eV, so beside a steep edge they take in its tail.", "The rest of the states lies in shells that aren't named, such as most elements' outer s, or in no orbital, as between the atoms. Most metals' empty p shells aren't projected on, so their neighbours' counts and shares take in part of that weight.", "These states are calculated without spin–orbit coupling, which would split Se 4p.", "The remaining notes are on the crystal's structure and ground state.", "Without a U, r²SCAN can turn an insulating sulfide or selenide with moments into a metal, as r²SCAN did GaV₄S₈ in our tests, though most such metals had no gap in HSE06 either.", "r²SCAN can give a metal moments that are too large, or that the real one lacks, and can choose the wrong order."], "caution": "The crystal's structure or ground state is in some doubt; see the notes after the results.", "structure": {"cell": {"a": 7.327, "c": 18.818}, "sites": [["Mn", "3a", 0, 0, 0], ["Mn", "9e", 0.5, 0, 0], ["Ge", "3b", 0, 0, 0.5], ["Se", "6c", 0, 0, 0.2605], ["Se", "18h", 0.1634, 0.8366, 0.5906]], "relaxed_in": "r²SCAN", "starting_structure": "a calculated one from the Alexandria database"}, "values": {"filled_shells": {"Mn 3d": {"electrons_per_atom": 5.3, "centre_eV": -3.62, "lower_mark_eV": -4.9, "upper_mark_eV": -2.0}, "Ge 4s": {"electrons_per_atom": 1.8, "centre_eV": -7.4, "lower_mark_eV": -12.5, "upper_mark_eV": -1.1}, "Ge 4p": {"electrons_per_atom": 2.0, "centre_eV": null, "lower_mark_eV": null, "upper_mark_eV": -1.5}, "Se 4p": {"electrons_per_atom": 4.6, "centre_eV": -3.19, "lower_mark_eV": -5.4, "upper_mark_eV": -1.1}}, "states_at_the_fermi_level_per_eV_per_atom": 0.38, "mean_states_per_eV_per_atom_in_ranges_from_the_fermi_level": {"−1.5 to 0 eV": 0.39, "−0.3 to 0 eV": 0.28, "0 to 0.3 eV": 0.3, "0 to 1.5 eV": 0.53}, "shares_at_the_fermi_level_percent": {"Se 4p": 64, "Mn 3d": 26, "Ge 4s": 3, "Ge 4p": 3, "the rest": 5}, "states_at_the_fermi_level_per_eV_per_atom_of_its_element": {"Mn 3d": 0.32, "Ge 4s": 0.15, "Ge 4p": 0.13, "Se 4p": 0.39}}, "ground_state": {"method": "r²SCAN", "program": "our DFT code", "energy_above_hull_meV_per_atom": 57, "magnetic_order": "ferromagnetic"}, "notes_on_the_results": {"notes": ["Part of Ge 4p lies far down, among the s bands, which pull its lower mark down to −13.6 eV, and can pull its centre too, which comes out at −5.69 eV, so neither is given as a value.", "Within 1.5 eV of the Fermi level the density of states, per eV and atom and averaged over about 0.1 eV, is highest (0.83) at +1.25 eV. Within 1.5 eV of the Fermi level it is lowest (0.19) at −0.30 eV.", "The remaining notes are on the crystal's structure and ground state.", "Another structure of this formula, one built by analogy with a form of GeV₄Se₈, in space group F-43m, lies 7 meV per atom below the crystal.", "The Mn ions lie on a symmetry axis and, by a rough count from the net moment, may have their d level partly filled, and no run started from a Jahn–Teller distortion that alternates from ion to ion. So r²SCAN could have missed a gap that needs such a distortion, or an order of the orbitals or charges."]}, "run_times": {"this_property": ["Our DFT code, r²SCAN single point with density of states (13 atoms, 6×6×6 k-mesh, 11×11×11 k-mesh for the density of states, spin-polarised): 54 s on 16 vCPUs (AMD EPYC)."]}}